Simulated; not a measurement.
{"formula": "ScCu4P2", "space_group": "R-3m", "property": "optical response and colour of a metal", "method": {"name": "r²SCAN", "program": "dft", "known_error": "In our tests on 21 metals, its reflectance near 633 nm missed the measured one by 4 percentage points in the median, but by 19 to 28 in copper, TiN and AuAl₂, and in an earlier test by 38 in VN."}, "notes": ["The spectrum is that of independent particles, without local fields or spin–orbit coupling. The free electrons' damping isn't calculated, but taken as 0.1 eV. The transitions between bands are smeared by 0.1 eV, and their lifetimes, which would smooth peaks and dips, are left out.", "A reflectance is a flat surface's at normal incidence, and the colour is that of its mirror reflection in daylight. They and ε are means over polarisations. The film is free-standing and has that mean ε, and the sunlight is AM1.5G. The sphere is far smaller than the wavelength, and a value for a range is a mean over photon energy. The dip is the lowest clear local minimum from 390 to 750 nm, and its place is only rough.", "r²SCAN puts the filled d bands of Cu too high, so any transitions from them begin too low, in a true metal by some tenths of an eV.", "The lowest plasmon is taken as the first energy at which ε₁ rises through zero with an ε₂ under 2, or under 5 if that zero is sharp. The strongest peak of energy loss can lie far higher."], "structure": {"cell": {"a": 3.923, "c": 21.097}, "sites": [["Sc", "3a", 0, 0, 0], ["Cu", "6c", 0, 0, 0.1474], ["Cu", "6c", 0, 0, 0.4288], ["P", "6c", 0, 0, 0.2586]], "relaxed_in": "r²SCAN", "starting_structure": "a calculated one from the Alexandria database"}, "values": {"unscreened_plasma_energy_of_free_electrons_eV": 4.07, "least_unscreened_plasma_energy_over_polarisations_eV": 3.79, "polarisation_of_plasmon_and_onset": "along c", "lowest_plasmon_eV": 0.91, "interband_onset_eV": 0.97, "width_of_clear_window_above_plasmon_eV": 0.06, "reflectance_percent": {"450 nm": 47, "550 nm": 48, "633 nm": 52, "650 nm": 52}, "permittivity_at_633_nm": {"ε1": 3.3, "ε2": 20}, "dip_in_reflectance": {"wavelength_nm": 510, "reflectance_percent": 43}, "interband_ε2": {"0.5 eV": 0.69, "0.75 eV": 2.3, "1 eV": 10, "1.25 eV": 26, "1.5 eV": 27, "2 eV": 20, "3 eV": 15, "5 eV": 8.4}, "colour_CIELAB": {"L*": 75, "a*": 5, "b*": 2, "C*": 5}, "sunlight_absorbed_by_an_opaque_piece_percent": 49, "daylight_through_a_10_nm_film_percent": 27, "width_of_hyperbolic_range_eV": 0.14, "absorption_of_a_small_sphere_in_water_um2_per_um3": {"400 to 700 nm": 14, "700 to 1350 nm": 4.0}, "mean_interband_ε2_from_800_to_2500_nm": 14}, "ground_state": {"method": "r²SCAN", "program": "dft", "energy_above_hull_meV_per_atom": 62, "magnetic_order": "none"}, "notes_on_the_results": {"notes": ["The free electrons' plasma energy is 4.07 eV (3.8 across c and 4.6 along c). The plasmon is given for light polarised along c, where the crystal conducts best. With the transitions between bands, the lowest plasmon lies at 0.91 eV, where that polarisation's ε₁ rises through zero and ε₂, with the free electrons' part, is 3.2. With such a loss a zero counts only if its width is under a fifth of its energy, and this one's width is 0.09 eV, which depends on the assumed damping. By axis, the lowest plasmons are: none under 8 eV (a zero at 0.67 eV is too damped) across c and 0.91 eV along c.", "Up to 8 eV, the mean ε₂ of the transitions between bands has a local peak of 29 at 1.4 eV. For light polarised along c, the ε₂ of the transitions between bands first reaches 1 at 0.97 eV. It stays under 1 from the plasmon up to 0.97 eV, which is a clear window of 0.06 eV, less than the transitions are smeared by.", "Between 0.5 and 5 eV, a small sphere of it in water absorbs with its most prominent peak at 0.87 eV, where its cross-section for each volume is 10 μm² per μm³ and ε is −3.4 + 3.4i for the polarisation that absorbs most. By 5 eV that cross-section has risen further, to 52. The sphere's plasmon needs ε₁ near −3.5 and a small ε₂.", "From 0.73 eV to 0.87 eV the crystal is hyperbolic: ε₁ is negative for one polarisation and positive for another, and in both larger in size than ε₂. The loss matters least at 0.83 eV, where ε is 16 + 8.9i across c and −6.8 + 3.8i along c. Its lower end is set by the positive ε₁, and just beyond it ε is 5.7 + 6.5i across c. Its upper end is set by the negative ε₁, and just beyond it ε is −2.7 + 3.4i along c.", "The remaining notes are on the crystal's structure and ground state.", "Another structure of this formula, one from Alexandria in space group P4_2/mnm, lies 54 meV per atom below the crystal."]}, "run_times": {"this_property": ["r²SCAN single point with independent-particle optics (7 atoms, 722 k-points, 361-point k-mesh for the optics, 84 bands, k·p interpolation between the k-points): 1.9 min on 4 vCPUs (Intel Xeon)."]}}